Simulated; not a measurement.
{"step": "Hf(NH3)Br2* → Hf(NH3)Br* + Br*", "face": "HfN(100)", "about": "Part of a network of reactions for the thermal atomic layer deposition of HfN on itself. The slab was cut from the crystal at rev-vdW-DF2's lattice (a = 4.529 Å), and is 6.9 Å thick, with its lowest 50% of atoms held and Hf and N outermost. In rev-vdW-DF2 it had the lowest surface energy of 6 endings with the film's own formula, of 6 low-index faces that aren't polar, each in its smallest cell. In rev-vdW-DF2's tests of this slab with Cl, CO and an adatom, a finer k-mesh than the energies' moved an energy of adsorption by up to 0.02 eV (1.1%), a wider cell (where the site was the same) by 0.01 eV (0.6%), and more held layers by 0.07 eV (3.0%), where the percentages are of those energies' mean size. Its low work function can bring the program's warning of density in the vacuum, but 7.5 Å more vacuum moved the energies of NH₃, NH₂ and Br by at most 0.001 eV (0.1% of their binding). Vibrations are taken on a rigid slab, so by the reduced mass the stretch of a bond to one of its N, other than H's, can be a quarter or more too low.", "method": "Plane-wave PAW DFT in our DFT code. rev-vdW-DF2 made the structures and vibrations, from starts that learned potentials proposed, and r²SCAN+rVV10, optB88-vdW and RPBE are single points on those structures. optB88-vdW is close kin to rev-vdW-DF2, so their agreement shows little, and RPBE has no dispersion, so it binds large fragments too weakly. A star marks what is adsorbed. Each fragment is alone in its cell on a clean face, where a film that grows is crowded and rough. Energies are electronic, with no zero-point energy unless they say so. The slab is Hf40N40, with its lowest 40 atoms held, in a cell of 1.03 nm² by 25 Å, with a dipole correction. Its k-mesh is 2×2 shifted for structures and 3×3 for energies, which are extrapolated from a Gaussian smearing of 0.2 eV. Each energy had a search for lower electronic states. rev-vdW-DF2's also tested for a magnet, and the other methods have spin only where it found one. Wavenumbers are with the slab held still, so by the reduced mass the stretch of a bond to one of its atoms is too low, by up to about half where that atom is much the lighter. Reactants and products are each at their lowest found, and apart, from runs that aren't among those timed here. Atoms count as bonded within 1.22 times the sum of their covalent radii plus 0.1 Å, and hollows of different stacking aren't told apart.", "search": "The learned potential PET-MAD began 18 scans and 40 guesses with the bonds half made, and refined the lowest, which it also tried at 24 other places. Another learned potential climbed from 32 copies of the lowest tops. DFT tried 2 of the lowest paths, and a lower one may exist. Moves between sites and conformers are taken to be faster than the step. One calculator jumped between all these structures, which is the likely cause of any warning on its trajectory's energy.", "known_errors": ["Against 15 barriers of small molecules on Ru, Rh, Ir and NiAl, derived from measurements (three are those of functionals that match molecular beams, one of them RPBE), the mean absolute error was 0.41 eV (46% of the mean size) in rev-vdW-DF2, 0.50 (55%) in r²SCAN+rVV10, 0.35 (39%) in optB88-vdW and 0.16 (18%) in RPBE. On average rev-vdW-DF2 put the 7 from the gas 0.56 eV (77%) too low, the 5 splittings on the surface 0.29 eV (31%) too low and the 3 recombinations 0.28 eV (22%) too high. In rev-vdW-DF2, 29 differences between them of over 0.2 eV (0.87 on average) were 58% off, and 86% had the right sign. So rev-vdW-DF2 missed our pass mark (0.2 eV and 25%, with differences under 50% off and 85% right in sign). RPBE met it. Trends between faces are barely tested. No measured case had a halogen, a precursor or a large ligand, or was on Mo or a silicide.", "In all 26 whole reactions that were checked against tabulated enthalpies (of metal halides, carbonyls and RuO₄), all four methods put the way from the gaseous precursor to the film too far uphill, by a mean 1.6 to 1.9 eV a molecule (47% to 57% of the mean size). Their spread doesn't show this error, and how it's shared among the steps is unknown.", "A random 162 steps were searched again on PET-MAD alone, about three times as hard and from another seed. In rev-vdW-DF2 its top was over 0.1 eV lower (about 14% of a typical barrier) in 24, and that much higher in 11. Only 10 of the lower ones were converged saddles that lead to the products, and those were at most 0.5 eV lower.", "As a test of the program alone, VASP made r²SCAN+rVV10 single points on the same structures for 1099 steps of smaller fragments without spin. Its barriers differed from our DFT code's by a mean 0.004 eV (0.6% of their mean size), and by at most 0.03."], "outcome": "The top is a saddle that was converged on DFT's forces, with a negative curvature along its mode. DFT relaxations from its two sides gave the structures before and after it. Those could stop at 0.05 eV/Å, so either may be a shelf and no true minimum.", "top_above_the_reactants_eV": {"rev-vdW-DF2": 0.7, "r²SCAN+rVV10": 0.71, "optB88-vdW": 0.67, "RPBE": 0.65, "range": "0.06 eV, 9% of their mean size (0.04 eV without RPBE)"}, "reaction_energy_eV": {"rev-vdW-DF2": 0.72, "r²SCAN+rVV10": 0.55, "optB88-vdW": 0.66, "RPBE": 0.44, "range": "0.28 eV, 47% of their mean size (0.17 eV without RPBE)", "signs": "agree"}, "rates": {"about": "By transition-state theory, at kT/h over the highest in free energy of the top and the two sides, with no tunnelling, diffusion or count of equivalent paths. Where two fragments meet, a constant is per site, and is to be multiplied by both coverages. The adsorbate's atoms vibrate harmonically on a rigid slab, with imaginary modes and those under 50 cm⁻¹ raised to that, which understates the entropy of what is loosely bound.", "°C": [200, 300, 400], "forward": {"rev-vdW-DF2_zero_point_change_to_the_top_eV": -0.02, "rev-vdW-DF2_prefactor_over_the_top_at_300_°C_per_s": "3.2e+12", "log10_rate_constant_per_s": {"rev-vdW-DF2": [5.2, 6.5, 7.4], "r²SCAN+rVV10": [5.1, 6.4, 7.3], "optB88-vdW": [5.6, 6.8, 7.7], "RPBE": [5.8, 7.0, 7.8], "range": [0.7, 0.6, 0.5], "range_without_RPBE": [0.5, 0.4, 0.4]}}, "backward": {"rev-vdW-DF2_zero_point_change_to_the_top_eV": 0.0, "rev-vdW-DF2_prefactor_over_the_top_at_300_°C_per_s": "5.9e+11", "log10_rate_constant_per_s": {"rev-vdW-DF2": [11.9, 11.9, 11.9], "r²SCAN+rVV10": [10.0, 10.3, 10.5], "optB88-vdW": [11.7, 11.7, 11.7], "RPBE": [9.5, 9.9, 10.2], "range": [2.4, 2.0, 1.7], "range_without_RPBE": [1.9, 1.6, 1.4]}}}, "in_rev-vdW-DF2": {"apart": {"Hf(NH3)Br2*": "Hf to 4 Hf and 1 N; Br to 1 Hf (×2)", "Hf(NH3)Br*": "Hf to 4 Hf and 1 N; Br to 1 Hf", "Br*": "Br to 1 Hf"}, "along_the_path": {"before": {"eV_against_the_top_on_the_structures_mesh": -0.66, "parting_Hf1–Br2_Å": 2.66, "bonded": "Hf to 4 Hf and 1 N; Br to 1 Hf (×2)"}, "top": {"eV_against_the_top_on_the_structures_mesh": 0.0, "parting_Hf1–Br2_Å": 3.78, "bonded": "Hf to 4 Hf and 1 N; Br to 2 Hf; Br to 1 Hf"}, "after": {"eV_against_the_top_on_the_structures_mesh": -0.2, "parting_Hf1–Br2_Å": 4.9, "bonded": "Hf to 4 Hf and 1 N; Br to 1 Hf (×2)"}}, "at_the_top": {"bonds_to_the_slab_Å": {"Hf1–N(s)": [2.13], "Hf1–Hf(s)": [3.06, 3.1, 3.15, 3.15], "Br2–Hf(s)": [2.92, 3.09], "Br3–Hf(s)": [2.83]}, "own_bonds_Å": {"Hf1–Br3": 2.63, "Hf1–N4": 2.35, "N4–H5": 1.03, "N4–H6": 1.03, "N4–H7": 1.03}, "bader_charge_e": -0.5, "bader_charges_e": {"Hf1": 0.91, "Br2": -0.74, "Br3": -0.69, "N4": -1.13, "H5": 0.41, "H6": 0.37, "H7": 0.38}, "work_function_eV": {"clean": 2.87, "with_it": 2.59}, "d_band_centre_of_the_bonded_atoms_when_clean_eV": 1.44, "largest_move_of_a_slab_atom_Å": 0.15, "wavenumbers_cm-1": "35i 29 46 58 63 77 90 100 110 138 140 177 320 471 549 1175 1572 1590 3248 3372 3425", "structure_Å": "Hf1 0.00 0.00 2.08; Br2 -2.65 -2.66 2.53; Br3 1.22 2.23 2.78; N4 -0.63 -0.55 4.28; H5 -1.44 -1.19 4.21; H6 0.10 -1.04 4.82; H7 -0.92 0.27 4.82; Hf(s) 1.12 2.04 -0.05; Hf(s) 2.11 -1.05 -0.01; Hf(s) -1.97 1.02 -0.03; Hf(s) -0.99 -2.06 -0.01; N(s) 0.08 0.00 -0.05; Hf(s) -3.94 -3.04 -0.05"}}, "notes_on_the_results": {"doubts": ["The minimum just after the top lies 0.20 eV below the products apart, so the way back from there is that much higher."]}, "run_times": ["a search for a fragment's poses with the learned potential PET-MAD (87 atoms): 514 s on 16 vCPUs (Intel Xeon).", "a search for a step's saddles with the learned potential PET-MAD (87 atoms): 738 s on 16 vCPUs (Intel Xeon).", "rev-vdW-DF2 search for a saddle and its ends in our DFT code, with the learned potential PET-MAD choosing the steps (87 atoms): 1,006 s on 16 vCPUs (Intel Xeon).", "rev-vdW-DF2 relaxation of a slab in our DFT code (80 atoms): 41 s on 16 vCPUs (AMD EPYC).", "rev-vdW-DF2 single point on a slab in our DFT code, with a search for lower electronic states, 3 runs (80 to 87 atoms): 50 to 641 s each on 16 vCPUs (AMD EPYC, Intel Xeon).", "r²SCAN+rVV10 single point on a slab in our DFT code, with a search for lower electronic states, 2 runs (80 to 87 atoms): 185 to 440 s each on 16 vCPUs (AMD EPYC, Intel Xeon).", "optB88-vdW single point on a slab in our DFT code, with a search for lower electronic states, 2 runs (80 to 87 atoms): 68 to 113 s each on 16 vCPUs (AMD EPYC, Intel Xeon).", "RPBE single point on a slab in our DFT code, with a search for lower electronic states, 2 runs (80 to 87 atoms): 60 to 90 s each on 16 vCPUs (AMD EPYC, Intel Xeon).", "searches for saddles and their ends with a learned potential, and not DFT (87 atoms): 24 s on one shared H100.", "rev-vdW-DF2 force constants of an adsorbate by finite differences in our DFT code, 2 runs (87 atoms): 470 to 525 s each on 16 vCPUs (AMD EPYC, Intel Xeon)."]}